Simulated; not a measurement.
{"formula": "ZnFeVO4", "space_group": "C2/m", "property": "magnetic ordering temperature, exchange couplings and magnons", "method": {"name": "r²SCAN linear response, with a classical Monte Carlo", "program": "The DFT code and UppASD 6.0.2", "known_error": "On insulators it came within a fifth of the measured ordering temperature for 10 of 16 in our first test, but within a quarter for only 3 of 11 in a second, where it gave 0.5 to 5 times the measured one."}, "notes": ["The spins are turned slightly, with all the electrons free to relax, and the energy is mapped on E = −Σ J e·e over pairs of unit vectors, so a positive J favours parallel spins.", "The response is on a k-mesh of 600 points, with 152 empty bands and a smearing of 0.1 eV.", "The response leaves out the U with which the crystal was relaxed.", "The Curie–Weiss temperature is much rougher than an ordering temperature, and can have the wrong sign where couplings compete.", "An element's sites are numbered as they come in the structure.", "The remaining notes are on the crystal's structure and ground state.", "In our tests on oxides, the gap in r²SCAN with a U missed measured ones by 0.5 eV on average, and was about as often too wide as too narrow.", "r²SCAN+U can choose the wrong magnetic order, or give one to a crystal that really has none.", "With a U, an order of the d orbitals can distort a crystal far more than it really does."], "structure": {"cell": {"a": 10.316, "b": 5.957, "c": 5.931, "beta": 124.89}, "sites": [["Zn", "4i", 0.3743, 0, 0.6227], ["Fe", "4e", 0.25, 0.25, 0], ["V", "2a", 0, 0, 0], ["V", "2c", 0, 0, 0.5], ["O", "4i", 0.2354, 0, 0.7512], ["O", "4i", 0.2422, 0, 0.2208], ["O", "8j", 0.0087, 0.2289, 0.7627]], "relaxed_in": "r²SCAN+U (U = 2.5 eV on Fe and 1 eV on V)", "starting_structure": "a calculated one from the Alexandria database"}, "values": {"curie_temperature_K": null}, "ground_state": {"method": "r²SCAN+U", "program": "dft", "energy_above_hull_meV_per_atom": 0, "magnetic_order": "ferrimagnetic"}, "notes_on_the_results": {"notes": ["Since this calculation closes the gap, none of the figures below is given as a value.", "In this calculation it is a metal, although the ground state has a gap, so what follows are a metal's couplings and may be far from the insulator's. Its spins are Fe 4.77, V1 1.76 and V2 1.81 μB, with what they induce around them. The moments on O2 (0.20 μB) and O1 (0.21 μB) count as induced, and not as spins.", "The chief couplings in meV, each with the first atom's number of such neighbours and how their spins lie: V1–V2 +17.1 (2 at 2.97 Å, parallel); Fe–V1 −23.5 (2 at 2.98 Å, opposed), −0.5 (4 at 5.16 Å, opposed); Fe–Fe +7.8 (2 at 2.98 Å, parallel), −1.1 (6 at 5.96 Å, parallel), −0.1 (4 at 5.96 Å, parallel); Fe–V2 −17.4 (2 at 2.99 Å, opposed). They are chosen by strength, number and nearness, and the strongest left out is V2–V2 −3.9 (2 at 5.93 Å, parallel).", "All of one atom's couplings add up to: Fe +88.0, V1 +134, V2 +95.8 meV. In such a sum each counts as positive where it favours this order. The model fades them out between 7 and 14 Å, and each sum is of the faded ones, though the chief couplings are given whole. In the model, parallel spins lie 85 meV per spin above this order, with the structure held.", "In the model this order is stable against every small turn, so no spiral, canting or other order lies lower.", "In a classical Monte Carlo (UppASD) it orders at 245 K, against 401 K in mean field. The Curie–Weiss temperature is −191 K. In a ferrimagnet the Curie–Weiss temperature describes only the susceptibility far above the transition, and says little about the transition itself.", "Magnons, by UppASD's linear spin-wave theory without anisotropy: their band is 177 meV wide, and the stiffness D of ħω = Dq² is 160 meV Å², the geometric mean of three principal values that run from 120 to 250. That is an exchange stiffness A of 2.6 pJ/m. The higher magnons would be broadened by the electrons' spin flips.", "The remaining notes are on the crystal's structure and ground state.", "The crystal's structure is within 0.1 Å of space group Imma.", "The crystal's relaxation began in space group Imma with 14 atoms in the primitive cell, and didn't keep that symmetry."]}, "run_times": {"this_property": ["r²SCAN single point (14 atoms, 5×5×5 k-mesh, spin-polarised, light settings): 41 s on 4 vCPUs (AMD EPYC).", "r²SCAN single point with exchange couplings (14 atoms, 600 k-points, spin-polarised): 50 min on 16 vCPUs (AMD EPYC).", "UppASD, classical Heisenberg Monte Carlo temperature scan with the model's ground state and spin waves (4 spins and 612 couplings per cell, supercells of some thousands of spins): 24 s on 16 vCPUs (AMD EPYC).", "Together these used 13 vCPU-hours."]}}